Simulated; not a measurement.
{"formula": "Sc2RuGa2", "space_group": "C2/m", "property": "optical response and colour of a metal", "method": {"name": "r²SCAN", "program": "dft", "known_error": "In our tests on 21 metals, its reflectance near 633 nm missed the measured one by 4 percentage points in the median, but by 19 to 28 in copper, TiN and AuAl₂, and in an earlier test by 38 in VN."}, "notes": ["The spectrum is that of independent particles, without local fields or spin–orbit coupling. The free electrons' damping isn't calculated, but taken as 0.1 eV. The transitions between bands are smeared by 0.1 eV, and their lifetimes, which would smooth peaks and dips, are left out.", "A reflectance is a flat surface's at normal incidence, and the colour is that of its mirror reflection in daylight. They and ε are means over polarisations. The film is free-standing and has that mean ε, and the sunlight is AM1.5G. The sphere is far smaller than the wavelength, and a value for a range is a mean over photon energy.", "The lowest plasmon is taken as the first energy at which ε₁ rises through zero with an ε₂ under 2, or under 5 if that zero is sharp. The strongest peak of energy loss can lie far higher. Over 8 eV ε₁ often grazes zero, so the plasmon can be many eV wide, and another zero could have counted. Its energy hasn't been tested against measurement."], "values": {"unscreened_plasma_energy_of_free_electrons_eV": 2.91, "least_unscreened_plasma_energy_over_polarisations_eV": 1.47, "polarisation_of_plasmon_and_onset": "in the direction in which the crystal conducts best", "lowest_plasmon_eV": 15.12, "interband_onset_eV": null, "reflectance_percent": {"450 nm": 47, "550 nm": 51, "633 nm": 55, "650 nm": 56}, "permittivity_at_633_nm": {"ε1": -0.09, "ε2": 19}, "interband_ε2": {"0.5 eV": 51, "0.75 eV": 43, "1 eV": 33, "1.25 eV": 29, "1.5 eV": 26, "2 eV": 19, "3 eV": 15, "5 eV": 8.5}, "plasmonic_quality_−ε1/ε2_at_633_nm": 0.0, "colour_CIELAB": {"L*": 77, "a*": 2, "b*": 4, "C*": 5}, "sunlight_absorbed_by_an_opaque_piece_percent": 44, "daylight_through_a_10_nm_film_percent": 26, "width_of_hyperbolic_range_eV": 0.0, "absorption_of_a_small_sphere_in_water_um2_per_um3": {"400 to 700 nm": 15, "700 to 1350 nm": 4.5}, "mean_interband_ε2_from_800_to_2500_nm": 36}, "structure": {"cell": {"a": 10.69, "b": 3.422, "c": 10.737, "beta": 112.99}, "sites": [["Sc", "4i", 0.0037, 0, 0.1781], ["Sc", "4i", 0.1958, 0, 0.6247], ["Ru", "4i", 0.3007, 0, 0.1798], ["Ga", "4i", 0.3621, 0, 0.9583], ["Ga", "4i", 0.4669, 0, 0.6035]], "relaxed_in": "r²SCAN", "starting_structure": "a calculated one from the Alexandria database"}, "ground_state": {"method": "r²SCAN", "program": "dft", "energy_above_hull_meV_per_atom": 84, "magnetic_order": "none"}, "notes_on_the_results": {"notes": ["The free electrons' plasma energy is 2.91 eV (4.5 along b, 1.8 along a and 1.5 perpendicular to the ab plane). The plasmon is given for light polarised in the direction in which the crystal conducts best. That polarisation's ε₁ first rises through zero at 2.63 eV, but with an ε₂ of 12 that is too damped to count as a plasmon. The lowest zero that is sharp, or has little loss, is the plasmon at 15.12 eV.", "For light polarised in the direction in which the crystal conducts best, the ε₂ of the transitions between bands is already over 1 at 0.3 eV, the lowest energy that is looked at, so no onset is given. A clear window, in which it stays under 1 just above the plasmon, is looked for only where the plasmon lies under 5 eV.", "At 633 nm, by axis, ε is −6.8 + 15i along b, 0.49 + 18i at 21° from a and 6.1 + 25i at 44° from c. Depending on the polarisation, the reflectance runs from 52 to 60%, a contrast of 8 points.", "The absorption of a small sphere of it in water has no strong, clear peak between 0.5 and 5 eV, but rises to 61 μm² per μm³ by 5 eV. The sphere's plasmon needs ε₁ near −3.5 and a small ε₂.", "From 0.3 eV, the lowest energy that is looked at, to 2.63 eV, ε₁ is negative for one polarisation and positive for another, and that is the widest of several such stretches. But to count as hyperbolic it has to be larger in size than ε₂ in both, and no such range is 0.05 eV wide. Within that stretch it comes nearest at 0.41 eV, where ε is −87 + 93i along b and 32 + 36i at 36° from a."]}, "run_times": {"this_property": ["r²SCAN single point with independent-particle optics (10 atoms, 392 k-points, 196-point k-mesh for the optics, 150 bands, k·p interpolation between the k-points): 38 s on 16 vCPUs (AMD EPYC)."]}}